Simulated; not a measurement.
{"formula": "CrS2", "space_group": "R3m", "property": "lattice thermal conductivity", "of": {"temperature_K": 300}, "method": {"name": "the phonons' Boltzmann equation with three-phonon, four-phonon and isotope scattering but none by spins, and wave-like tunnelling between branches, on forces from r²SCAN+rVV10", "program": "The DFT code, phono3py 4.13 and FourPhonon 1.3, with our own scripts for the force constants", "known_error": "In our test of r²SCAN+rVV10 near 300 K on 14 crystals of layers or chains, and none of molecules, it was typically a factor of 1.4 from the measured value, and mostly too high. None of those was a metal or a magnet, or held hydrogen."}, "notes": ["The conductivity is a mean over directions, for the perfect lattice as it is at 0 K, whether or not that survives to this temperature.", "The force constants were fitted to the forces in 62 randomly displaced supercells, with Born charges found by perturbation theory with PBEsol+U, on the crystal as relaxed in that, with a U of 2.8 eV on Cr.", "Across weak bonds the value is the least sure: in three layered crystals, other random supercells moved it by 11 to 24%, and the ratio of the best direction to the worst by up to 37%.", "The strongest bonds set the cubic forces' share, which says little of a loosely held atom.", "The carriers' medians are weighted by the heat that each mode carries, and that of the free path needn't be the product of the other two. These medians follow whichever modes still carry the heat, so more scattering can raise them.", "The carriers' speed along a direction is only its part that way, and the figures that name no direction are of the mean.", "Branches are counted from the lowest at each wavevector.", "The phonons' mesh has 4,761 wavevectors, and a listed mode's share of the heat is that of all its equivalent wavevectors together. The modes nearest Γ also stand for the longer waves that the mesh misses, so their shares, and those of the lowest frequencies, depend on the mesh.", "The grains' walls are taken to scatter every phonon. The values by axis within one grain include tunnelling.", "An element's sites are numbered in the order in which the structure lists them.", "The heat capacity and the diffusivity too are the vibrations' alone.", "Wavevectors q are in the reciprocal axes of the conventional cell.", "The remaining notes are on the crystal's structure and ground state.", "Without a U, the gap in r²SCAN+rVV10 of a compound with moments on an open d shell can be several times too narrow.", "r²SCAN+rVV10 can choose the wrong magnetic order, or give one to a crystal that really has none."], "caution": "The crystal's structure or ground state is in some doubt; see the notes after the results.", "structure": {"cell": {"a": 3.111, "c": 18.145}, "sites": [["Cr", "3a", 0, 0, 0], ["S", "3a", 0, 0, 0.2533], ["S", "3a", 0, 0, 0.4134]], "relaxed_in": "r²SCAN+rVV10", "starting_structure": "a calculated one from the Alexandria database"}, "values": {"conductivity_W_per_m_K": 49, "conductivity_by_axis_W_per_m_K": {"a": 72, "b": 72, "c": 3.3}, "isotopically_pure_conductivity_W_per_m_K": 51, "conductivity_in_100_nm_grains_W_per_m_K": 24, "conductivity_by_axis_within_one_100_nm_grain_W_per_m_K": {"a": 35, "b": 35, "c": 1.3}, "frequency_below_which_heat_is_carried_in_100_nm_grains_cm-1": {"50%": 135, "90%": 214}, "percent_of_heat_by_the_lowest_three_branches_in_100_nm_grains": 92, "lattice_thermal_diffusivity_mm2_per_s": 24, "isochoric_heat_capacity_MJ_per_m3_K": 2.07, "heat_carriers": {"median_free_path_nm": 88, "median_speed_km_per_s": 3.7, "median_lifetime_ps": 18, "percent_of_heat_capacity_that_carries_half_the_heat": 4.4}, "heat_carriers_along_the_best_direction": {"median_speed_km_per_s": 3.2, "median_lifetime_ps": 17, "percent_of_heat_capacity_that_carries_half_the_heat": 2.9}, "heat_carriers_along_the_worst_direction": {"median_speed_km_per_s": 1.4, "median_lifetime_ps": 63, "percent_of_heat_capacity_that_carries_half_the_heat": 0.2}, "frequency_below_which_heat_is_carried_cm-1": {"50%": 104, "90%": 188}, "percent_of_heat_by_frequency_cm-1": {"0 to 25": 5, "25 to 50": 15, "50 to 75": 16, "75 to 100": 11, "100 to 125": 14, "125 to 150": 10, "150 to 175": 12, "175 to 200": 9, "200 to 225": 3, "over 225": 5}, "percent_of_heat_by_branch": {"1": 25, "2": 33, "3": 37, "4": 1, "5": 1, "6": 1, "7 to 9": 1}, "modes_that_carry_the_most_heat": [{"branch": 3, "at": "q = (1/23, 0, 0)", "equivalent_wavevectors": 6, "frequency_cm-1": 36, "speed_km_per_s": 6.5, "lifetime_ps": 180, "percent_of_heat": 3.2}, {"branch": 2, "at": "q = (1/23, 0, 0)", "equivalent_wavevectors": 6, "frequency_cm-1": 23, "speed_km_per_s": 4.3, "lifetime_ps": 310, "percent_of_heat": 2.3}, {"branch": 3, "at": "q = (0, 1/23, 1/3)", "equivalent_wavevectors": 6, "frequency_cm-1": 37, "speed_km_per_s": 5.9, "lifetime_ps": 150, "percent_of_heat": 2.1}, {"branch": 3, "at": "q = (1/23, 1/23, 1/3)", "equivalent_wavevectors": 12, "frequency_cm-1": 62, "speed_km_per_s": 6.1, "lifetime_ps": 74, "percent_of_heat": 1.8}, {"branch": 3, "at": "q = (1/23, 0, 1/3)", "equivalent_wavevectors": 6, "frequency_cm-1": 40, "speed_km_per_s": 6.0, "lifetime_ps": 110, "percent_of_heat": 1.7}, {"branch": 2, "at": "q = (1/23, 0, 1/3)", "equivalent_wavevectors": 6, "frequency_cm-1": 25, "speed_km_per_s": 3.7, "lifetime_ps": 240, "percent_of_heat": 1.4}, {"branch": 3, "at": "q = (1/23, 1/23, 0)", "equivalent_wavevectors": 6, "frequency_cm-1": 61, "speed_km_per_s": 6.3, "lifetime_ps": 93, "percent_of_heat": 1.2}, {"branch": 2, "at": "q = (0, 1/23, 1/3)", "equivalent_wavevectors": 6, "frequency_cm-1": 29, "speed_km_per_s": 3.9, "lifetime_ps": 140, "percent_of_heat": 0.9}], "heat_capacity_weighted_anharmonic_linewidth_percent_of_frequency": 0.31, "cubic_forces_at_classical_thermal_displacements_percent_of_harmonic": 15, "four_phonon_percent_of_heat_carrying_phonons_scattering": 3, "tunnelling_percent_of_conductivity": 0}, "ground_state": {"method": "r²SCAN+rVV10", "program": "dft", "energy_above_hull_meV_per_atom": 177, "magnetic_order": "antiferromagnetic"}, "notes_on_the_results": {"notes": ["The forces are those of the antiferromagnetic state that was calculated, at 0 K. Its spins then have less symmetry than the crystal, so the fit averages the force constants over their domains, and misses the harmonic forces by 5.9%. Heat that the spins carry is left out, and so is their scattering of phonons. That scattering would lower the lattice's part, above all where the spins are disordered. In our test at 300 K, MnF₂, MnO and MnTe, and NiO and Fe₂O₃ with a U, came out at 0.7 to 1.4 times their measured conductivities, but Cr₂O₃ at 3.4 times.", "The conductivity would be 4% higher without four-phonon scattering, and 18% lower in the relaxation-time approximation.", "Our own correction for the longest sound waves, which phono3py's mesh samples poorly, gives 5% of the conductivity.", "By the fitted force constants, the lowest optical mode at Γ is 251 cm⁻¹, moving the atoms mostly perpendicular to c, with 100% of its kinetic energy on S (50% on S1 and 50% on S2); and the lowest mode of the waves that double the cell, at q = (0, 0, 3/2), is 36 cm⁻¹, moving the atoms mostly perpendicular to c, with 55% of its kinetic energy on S (28% on S1 and 27% on S2) and 45% on Cr. Under 40 cm⁻¹ the fit can be off by tens of cm⁻¹, and can hide a weak instability. A mode can be low because its atoms are heavy, so these shares needn't show which atom is held most loosely.", "A separate calculation of its harmonic spectrum, by frozen waves, found no imaginary mode at its own wavevectors.", "The remaining notes are on the crystal's structure and ground state.", "Another structure of this formula, one from the Materials Project in space group P-3m1, lies 56 meV per atom below the crystal.", "A non-collinear magnetic order, of which none was calculated, is likely to be lower.", "In its magnetic order, a distortion strains the crystal by up to 0.4%, which is averaged out in the structure that is given."]}, "run_times": {"this_property": ["Drawing of randomly displaced supercells: 1 s on 4 vCPUs (AMD EPYC).", "r²SCAN+rVV10 single point, 66 runs (spin-polarised): from 12 s (36 atoms, 9 k-points) to 44 s (60 atoms, 12 k-points) on 16 vCPUs (AMD EPYC), summing to 27 min.", "PBEsol+U single point, 8 runs (12 atoms, spin-polarised): from 6 s (30 k-points, light settings) to 18 s (48 k-points) on 4 vCPUs (AMD EPYC), summing to 1.8 min.", "PBEsol+U single point (12 atoms, 240 k-points, spin-polarised): 14 s on 16 vCPUs (AMD EPYC).", "PBEsol+U search for the lowest filling of the orbitals, 2 runs (12 atoms, 15 k-points, spin-polarised, light settings): 6 to 8 s each on 4 vCPUs (AMD EPYC).", "PBEsol+U relaxation, 2 runs (12 atoms, spin-polarised): 16 s (192 k-points, 2 steps) and 19 s (96 k-points, 8 steps) on 16 vCPUs (AMD EPYC).", "PBEsol+U single point with band energies, 3 runs (12 atoms, 192 k-points, spin-polarised): from 12 s (bands at 30 k-points) to 22 s (bands at 181 k-points) on 16 vCPUs (AMD EPYC), summing to 49 s.", "PBEsol+U DFPT permittivity and Born charges with their ground state (12 atoms, 192 k-points, further k-points of its own for the field's response, spin-polarised): 67 s on 16 vCPUs (AMD EPYC).", "phono3py and FourPhonon, phonon Boltzmann transport with three-phonon scattering and randomly sampled four-phonon processes, after a fit of force constants to given forces (3 atoms, 4,761 three-phonon q-points): 3.3 min on 16 vCPUs (AMD EPYC).", "Together these used 8.9 vCPU-hours."]}}